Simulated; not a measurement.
{"formula": "Nb3Au", "space_group": "Pm-3n", "property": "sound speeds, the Debye temperature, and rough estimates of the thermal conductivity", "method": {"name": "Christoffel's equation for sound, starting from the crystal as relaxed in LDA", "program": "dft", "run_in": "LDA", "by_quantity": ["Debye temperature, longitudinal speed of sound, transverse speed of sound: LDA, from the elastic constants"], "in_general": "The elastic constants, from strained cells in the ground state's own method, give the speeds and the Debye temperature. Cahill's model gives the conductivity of a glass, and Slack's formula a rough one for the crystal, with no scattering calculated and the anharmonicity guessed from Poisson's ratio. In our test on 51 measured crystals, with r²SCAN's elastic constants, Slack's was typically off by a factor of 2.6, either way. The ground state's own program gives the stresses. Our own scripts fit the elastic constants to them, and apply the published formulas."}, "values": {"longitudinal_sound_speed_of_a_polycrystal_in_km/s": 5.15, "shear_sound_speed_of_a_polycrystal_in_km/s": 2.48, "Debye_mean_of_the_sound_speeds_in_km/s": 2.71, "highest_sound_speed_in_any_direction_in_km/s": 5.82, "lowest_sound_speed_in_any_direction_in_km/s": 1.98, "acoustic_impedance_of_a_polycrystal_in_MRayl": 60.0, "Debye_temperature_from_the_elastic_constants_in_K": 314, "least_lattice_thermal_conductivity_at_300_K_by_Cahill's_model_in_W/(m_K)": 0.77, "lattice_thermal_conductivity_at_300_K_by_Slack's_formula_in_W/(m_K)": null}, "structure": {"cell": {"a": 5.139}, "sites": [["Nb", "6c", 0.25, 0, 0.5], ["Au", "2a", 0, 0, 0]], "relaxed_in": "LDA", "starting_structure": "a measured one from the Crystallography Open Database"}, "notes_on_the_results": {"notes": ["Sound, from the elastic constants by the DFT code's LDA: in a polycrystal 5.15 km/s lengthwise and 2.48 in shear, from a bulk modulus of 214 GPa, a shear modulus of 71.6 GPa and a density of 11.64 g/cm³. Its acoustic impedance is 60.0 MRayl.", "The three waves' speeds in km/s are 5.82, 1.98 and 1.98 along a. Over all directions they range from 1.98 to 5.82.", "Debye temperature: 314 K, from a mean speed of 2.71 km/s, which is over the single crystal's directions and weights the slowest waves most.", "Cahill's model gives 0.77 W/(m K) at 300 K for the conductivity that its lattice would have as a glass, which is roughly the least that it could have.", "In LDA it is a metal, whose electrons carry and scatter heat, so Slack's estimate is left out."]}, "run_times": {"this_calculation": ["LDA relaxation in a fixed cell for the elastic constants, 2 runs (8 atoms, 13×13×13 k-mesh): 33 s (4 steps) and 37 s (5 steps) on 16 vCPUs (AMD EPYC)."]}}